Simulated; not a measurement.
{"material": "Co(0001) on TiO₂-ended SrTiO₃(001) (cubic perovskite structure)", "family": "metal films on oxides and halides", "design": {"metal": "Co(0001)", "substrate": "SrTiO3(001):TiO2"}, "interface": "Co(0001) on TiO₂-ended SrTiO₃(001) (cubic perovskite structure)", "metal_structure": "hcp", "model": "A clean film on a clean face, at 0 K. It is strained to a common cell with at least six of its atoms to a layer, and never to a smaller one or a multiple of that, even where the two lattices match, so it usually meets the face at many different sites. The work of adhesion is the work to part them, or twice the metal's surface energy if that is less. The contact angle follows from it by the Young–Dupré equation.", "method": "r²SCAN+rVV10 with PAW at 450 eV, in the DFT code. The learned potential PET-MAD searched for the face's reconstruction and the film's placing, and DFT relaxed the lowest that it found, with the ceramic's lower half held and the film's outer layers rigid. There is no dipole correction. Each material's crystal and surface energy, and an insulator's band edges, were calculated once beforehand, and aren't among this design's timed runs.", "check_against_measurements": {"summary": "The work of adhesion was compared with published wetting, mostly read at second hand (Harding 1970, Ogino 1973, Li 1992, Gladkikh 2015, and others). Nearly all is of liquid drops, whose works were divided by 0.78, the median ratio of the liquids' measured tensions to the calculated surface energies. On 46 pairs, changes were 0.73 J/m² off, against 0.84 for predicting none, but changes of substrate alone were no better than predicting none, and Fe, Co and Ni on silica came out about 1 J/m² too low. So the least change is supported only for a change of metal. A single contact angle, fitted to all pairs, does better, at 0.60. Pairs that reacted in the laboratory were left out, though some are allowed here, such as Ti on MgO. The angle was not scored, and the height and the barrier are unchecked. Three pairs that were found later, on Y₂O₃ and BaTiO₃, were missed by 0.4 to 0.6 J/m², and leave those figures nearly as they are. Only 16 of the listed crystals were compared, so the rest are unchecked, as are films of Sb, Bi and compounds.", "properties": {"work of adhesion": {"bar": "missed, with an error in a change of 0.73 J/m² where at most 0.45 was allowed, and 73% of signs right where 80% were needed", "least_change_taken_as_resolved": "0.8 J/m²"}}, "failed": {"a work of adhesion's change between two substrates": "an error in a change of 0.68 J/m², against a bar of 0.45 and 0.60 for predicting no change"}}, "warnings": ["A barrier below about 1 eV may be no barrier at all, since r²SCAN's Fermi level stops near its own conduction edge, which lies up to 0.8 eV below HSE06's.", "The pair was screened for reactions by a potential with no spin, which can miss this metal's.", "There is no Hubbard U, and no spin unless the metal is a magnet, so electrons that pass to the oxide's cations are poorly described."], "work_of_adhesion_J_per_m2": 1.42, "work_to_part_J_per_m2": 1.42, "work_to_part_before_sides_relax_J_per_m2": 1.92, "work_to_part_by_PET_MAD_J_per_m2": 1.58, "contact_angle_degrees": 116, "metal_surface_energy_J_per_m2": 2.55, "ceramic_surface_energy_mean_of_both_faces_J_per_m2": 1.43, "first_layer_above_highest_ceramic_atom_angstrom": 1.86, "first_layer_to_nearest_ceramic_atom": {"Co–Sr": {"least_angstrom": 4.16, "mean_angstrom": 4.4}, "Co–O": {"least_angstrom": 2.06, "mean_angstrom": 2.33}, "Co–Ti": {"least_angstrom": 2.42, "mean_angstrom": 2.74}}, "area_angstrom2": 75.9, "film_principal_strains": [0.0001, -0.0377], "angle_as_laid_between_film_shortest_in_plane_bond_and_face_shortest_repeat_degrees": 12.5, "k_mesh": [3, 3, 1], "electron_barrier_with_HSE06_edges_eV": 0.39, "ceramic_HSE06_gap_on_its_mesh_eV": 3.36, "barrier_range_over_the_middle_atoms_eV": 0.3, "barrier_definition": "The bulk's HSE06 conduction edge, lined up on the electrostatic potential at the slab's middle atoms, less the slab's r²SCAN+rVV10 Fermi level. The range is the span of those atoms' line-ups. That span is between single sites of a thin, relaxed slab, and isn't the mean's error. In 101 test designs the innermost atoms alone moved the mean by at most about 0.25 eV.", "bulk_HSE06_and_r2SCAN_edges_seconds_on_16_CPUs": 19, "structure_relaxed_by_PET_MAD": {"cell_angstrom": [[3.897, 7.794, 0.0], [-7.794, 3.897, 0.0], [0.0, 0.0, 28.754]], "elements": ["Sr", "Sr", "Sr", "Sr", "Sr", "O", "O", "O", "O", "O", "Ti", "Ti", "Ti", "Ti", "Ti", "O", "O", "O", "O", "O", "O", "O", "O", "O", "O", "Sr", "Sr", "Sr", "Sr", "Sr", "O", "O", "O", "O", "O", "Ti", "Ti", "Ti", "Ti", "Ti", "O", "O", "O", "O", "O", "O", "O", "O", "O", "O", "Sr", "Sr", "Sr", "Sr", "Sr", "O", "O", "O", "O", "O", "Ti", "Ti", "Ti", "Ti", "Ti", "O", "O", "O", "O", "O", "O", "O", "O", "O", "O", "Co", "Co", "Co", "Co", "Co", "Co", "Co", "Co", "Co", "Co", "Co", "Co", "Co", "Co", "Co", "Co", "Co", "Co", "Co", "Co", "Co", "Co", "Co", "Co", "Co", "Co", "Co", "Co", "Co", "Co", "Co", "Co", "Co", "Co", "Co", "Co", "Co", "Co", "Co", "Co", "Co", "Co", "Co", "Co", "Co", "Co", "Co", "Co", "Co", "Co", "Co", "Co", "Co", "Co", "Co", "Co", "Co", "Co", "Co", "Co"], "positions_angstrom": [[-3.896, 3.898, 5.688], [-3.896, 7.795, 5.688], [-7.793, 3.898, 5.688], [0.001, 3.898, 5.688], [0.001, 7.795, 5.688], [-1.949, 5.846, 5.5], [-1.949, 9.743, 5.5], [-5.846, 5.846, 5.5], [1.948, 5.846, 5.5], [-1.949, 1.948, 5.5], [-1.947, 5.846, 7.4], [-1.947, 9.743, 7.4], [-5.844, 5.846, 7.4], [1.95, 5.846, 7.4], [-1.947, 1.949, 7.4], [-3.897, 5.846, 7.446], [-3.897, 9.743, 7.446], [0.0, 1.949, 7.446], [0.0, 5.846, 7.446], [-3.897, 1.949, 7.446], [-1.947, 3.897, 7.447], [-1.947, 7.794, 7.447], [-5.844, 3.897, 7.447], [-5.844, 7.794, 7.447], [1.95, 7.794, 7.447], [-3.897, 3.897, 9.417], [-3.897, 7.794, 9.417], [0.0, 0.0, 9.417], [0.0, 3.897, 9.417], [0.0, 7.794, 9.417], [-1.949, 5.846, 9.417], [-1.949, 9.743, 9.417], [-5.846, 5.846, 9.417], [1.948, 5.846, 9.417], [-1.949, 1.948, 9.417], [-1.941, 5.838, 11.356], [-1.96, 9.756, 11.315], [-5.851, 5.845, 11.325], [1.952, 5.831, 11.317], [-1.965, 1.958, 11.352], [-3.882, 5.855, 11.394], [-3.895, 9.744, 11.318], [-0.011, 1.942, 11.388], [0.018, 5.846, 11.404], [-3.909, 1.95, 11.401], [-1.945, 3.898, 11.351], [-1.936, 7.794, 11.432], [-5.838, 3.901, 11.347], [1.949, 3.897, 11.352], [1.943, 7.797, 11.428], [-3.865, 3.909, 13.323], [-3.874, 7.752, 13.253], [-3.927, 11.735, 13.247], [-0.03, 3.891, 13.327], [0.005, 7.79, 13.327], [-1.894, 5.759, 13.375], [-2.061, 9.823, 13.33], [-5.853, 5.847, 13.287], [2.064, 5.781, 13.339], [-1.997, 2.03, 13.377], [-1.964, 5.937, 15.371], [-1.946, 9.795, 15.211], [-5.852, 5.844, 15.206], [1.954, 5.804, 15.23], [-1.933, 1.871, 15.372], [-3.88, 6.038, 15.22], [-3.886, 9.74, 15.65], [-0.013, 1.741, 15.236], [0.048, 5.827, 15.337], [-3.94, 1.957, 15.333], [-1.943, 3.889, 15.638], [-1.971, 7.865, 15.246], [-5.666, 3.956, 15.29], [1.789, 3.839, 15.287], [1.978, 7.726, 15.264], [2.291, 7.413, 17.226], [1.59, 9.598, 17.654], [-0.633, 10.002, 17.261], [-3.158, 10.573, 17.334], [3.084, 11.471, 17.324], [0.829, 11.893, 17.322], [-1.523, 12.224, 17.192], [3.948, 9.201, 17.172], [4.522, 13.343, 17.269], [2.292, 13.748, 17.657], [-0.056, 14.169, 17.155], [5.454, 11.16, 17.192], [3.918, 15.554, 17.534], [1.654, 15.956, 17.212], [-0.67, 16.605, 17.306], [3.662, 7.758, 19.221], [2.966, 10.065, 19.341], [0.485, 10.614, 19.357], [-1.827, 11.074, 19.237], [4.446, 11.88, 19.225], [2.09, 12.32, 19.377], [-0.255, 12.897, 19.187], [-2.542, 13.438, 19.172], [6.011, 13.686, 19.223], [3.681, 14.208, 19.393], [1.245, 14.776, 19.33], [-1.029, 15.248, 19.186], [1.331, 8.183, 19.385], [-1.049, 8.77, 19.295], [0.536, 17.07, 19.301], [2.334, 7.273, 21.25], [1.554, 9.611, 21.25], [-0.784, 10.131, 21.25], [-3.122, 10.651, 21.25], [3.113, 11.43, 21.25], [0.775, 11.95, 21.25], [-1.563, 12.469, 21.25], [3.893, 9.092, 21.25], [4.672, 13.249, 21.25], [2.334, 13.768, 21.25], [-0.004, 14.288, 21.25], [5.452, 10.91, 21.25], [3.893, 15.587, 21.25], [1.554, 16.106, 21.25], [-0.784, 16.626, 21.25], [3.633, 7.706, 23.254], [2.854, 10.044, 23.254], [0.515, 10.564, 23.254], [-1.823, 11.084, 23.254], [4.412, 11.863, 23.254], [2.074, 12.383, 23.254], [-0.264, 12.902, 23.254], [-2.602, 13.422, 23.254], [5.971, 13.682, 23.254], [3.633, 14.201, 23.254], [1.295, 14.721, 23.254], [-1.044, 15.24, 23.254], [1.295, 8.226, 23.254], [-1.044, 8.745, 23.254], [0.515, 17.059, 23.254]]}, "structure_relaxed_by_DFT": {"cell_angstrom": [[3.897, 7.794, 0.0], [-7.794, 3.897, 0.0], [0.0, 0.0, 28.754]], "elements": ["Sr", "Sr", "Sr", "Sr", "Sr", "O", "O", "O", "O", "O", "Ti", "Ti", "Ti", "Ti", "Ti", "O", "O", "O", "O", "O", "O", "O", "O", "O", "O", "Sr", "Sr", "Sr", "Sr", "Sr", "O", "O", "O", "O", "O", "Ti", "Ti", "Ti", "Ti", "Ti", "O", "O", "O", "O", "O", "O", "O", "O", "O", "O", "Sr", "Sr", "Sr", "Sr", "Sr", "O", "O", "O", "O", "O", "Ti", "Ti", "Ti", "Ti", "Ti", "O", "O", "O", "O", "O", "O", "O", "O", "O", "O", "Co", "Co", "Co", "Co", "Co", "Co", "Co", "Co", "Co", "Co", "Co", "Co", "Co", "Co", "Co", "Co", "Co", "Co", "Co", "Co", "Co", "Co", "Co", "Co", "Co", "Co", "Co", "Co", "Co", "Co", "Co", "Co", "Co", "Co", "Co", "Co", "Co", "Co", "Co", "Co", "Co", "Co", "Co", "Co", "Co", "Co", "Co", "Co", "Co", "Co", "Co", "Co", "Co", "Co", "Co", "Co", "Co", "Co", "Co", "Co"], "positions_angstrom": [[-3.896, 3.898, 5.688], [-3.896, 7.795, 5.688], [-7.793, 3.898, 5.688], [0.001, 3.898, 5.688], [0.001, 7.795, 5.688], [-1.949, 5.846, 5.5], [-1.949, 9.743, 5.5], [-5.846, 5.846, 5.5], [1.948, 5.846, 5.5], [-1.949, 1.948, 5.5], [-1.947, 5.846, 7.4], [-1.947, 9.743, 7.4], [-5.844, 5.846, 7.4], [1.95, 5.846, 7.4], [-1.947, 1.949, 7.4], [-3.897, 5.846, 7.446], [-3.897, 9.743, 7.446], [0.0, 1.949, 7.446], [0.0, 5.846, 7.446], [-3.897, 1.949, 7.446], [-1.947, 3.897, 7.447], [-1.947, 7.794, 7.447], [-5.844, 3.897, 7.447], [-5.844, 7.794, 7.447], [1.95, 7.794, 7.447], [-3.897, 3.897, 9.417], [-3.897, 7.794, 9.417], [0.0, 0.0, 9.417], [0.0, 3.897, 9.417], [0.0, 7.794, 9.417], [-1.949, 5.846, 9.417], [-1.949, 9.743, 9.417], [-5.846, 5.846, 9.417], [1.948, 5.846, 9.417], [-1.949, 1.948, 9.417], [-1.939, 5.841, 11.351], [-1.952, 9.754, 11.311], [-5.843, 5.848, 11.317], [1.957, 5.833, 11.312], [-1.953, 1.951, 11.351], [-3.886, 5.852, 11.384], [-3.894, 9.744, 11.31], [-0.008, 1.941, 11.383], [0.017, 5.845, 11.389], [-3.911, 1.95, 11.387], [-1.947, 3.898, 11.356], [-1.94, 7.795, 11.408], [-5.84, 3.901, 11.348], [1.947, 3.894, 11.338], [1.944, 7.793, 11.41], [-3.857, 3.904, 13.333], [-3.86, 7.769, 13.296], [-3.917, 11.722, 13.291], [-0.03, 3.89, 13.34], [-0.002, 7.792, 13.34], [-1.896, 5.792, 13.35], [-2.058, 9.801, 13.315], [-5.845, 5.856, 13.279], [2.068, 5.774, 13.313], [-1.995, 2.005, 13.346], [-1.96, 5.875, 15.316], [-1.917, 9.788, 15.176], [-5.832, 5.855, 15.154], [1.932, 5.817, 15.176], [-1.933, 1.898, 15.31], [-3.878, 5.964, 15.221], [-3.886, 9.726, 15.561], [-0.012, 1.841, 15.215], [0.057, 5.823, 15.284], [-3.943, 1.96, 15.282], [-1.957, 3.895, 15.475], [-1.956, 7.842, 15.236], [-5.764, 3.953, 15.272], [1.872, 3.848, 15.294], [1.981, 7.739, 15.225], [2.309, 7.414, 17.311], [1.568, 9.608, 17.698], [-0.69, 10.051, 17.451], [-3.151, 10.615, 17.416], [3.066, 11.472, 17.414], [0.823, 11.887, 17.411], [-1.591, 12.332, 17.362], [3.926, 9.225, 17.242], [4.578, 13.325, 17.433], [2.318, 13.777, 17.716], [-0.032, 14.17, 17.298], [5.481, 11.055, 17.376], [3.898, 15.57, 17.606], [1.584, 15.958, 17.237], [-0.752, 16.673, 17.399], [3.677, 7.755, 19.346], [2.953, 10.06, 19.437], [0.525, 10.592, 19.49], [-1.788, 11.101, 19.398], [4.462, 11.898, 19.394], [2.105, 12.35, 19.476], [-0.218, 12.926, 19.346], [-2.535, 13.447, 19.3], [6.019, 13.715, 19.343], [3.682, 14.202, 19.526], [1.276, 14.78, 19.449], [-1.01, 15.263, 19.376], [1.351, 8.218, 19.505], [-1.044, 8.762, 19.416], [0.554, 17.092, 19.369], [2.322, 7.269, 21.496], [1.543, 9.608, 21.496], [-0.795, 10.127, 21.496], [-3.134, 10.647, 21.496], [3.102, 11.426, 21.496], [0.764, 11.946, 21.496], [-1.575, 12.465, 21.496], [3.881, 9.088, 21.496], [4.661, 13.245, 21.496], [2.322, 13.764, 21.496], [-0.016, 14.284, 21.496], [5.44, 10.906, 21.496], [3.881, 15.583, 21.496], [1.543, 16.103, 21.496], [-0.795, 16.622, 21.496], [3.621, 7.702, 23.499], [2.842, 10.04, 23.499], [0.504, 10.56, 23.499], [-1.834, 11.08, 23.499], [4.401, 11.859, 23.499], [2.063, 12.379, 23.499], [-0.276, 12.898, 23.499], [-2.614, 13.418, 23.499], [5.96, 13.678, 23.499], [3.621, 14.197, 23.499], [1.283, 14.717, 23.499], [-1.055, 15.237, 23.499], [1.283, 8.222, 23.499], [-1.055, 8.742, 23.499], [0.504, 17.055, 23.499]]}, "notes_on_the_results": {"warnings": ["The ceramic's highest atom, from which the height is taken, is one O that stands 0.32 Å higher than the top of the bare face. It needn't have risen alone."]}, "run_times": ["search of a film's placings with PET-MAD (135 atoms): 134 s on 16 vCPUs (Intel Xeon).", "r²SCAN+rVV10 relaxation of a slab (135 atoms): 740 s on 60 vCPUs (AMD EPYC).", "r²SCAN+rVV10 relaxation of a slab, 4 runs (60 to 75 atoms): 121 to 1,688 s each on 16 vCPUs (AMD EPYC).", "r²SCAN+rVV10 levels of a slab (135 atoms): 184 s on 60 vCPUs (AMD EPYC)."]}